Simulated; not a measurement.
{"formula": "Ca3MoN4", "space_group": "Pmn2_1", "property": "refractive index and optical absorption", "method": {"name": "r²SCAN by independent particles, moved to HSE06's gap, without excitons, local fields, phonons or spin–orbit coupling", "program": "dft", "known_error": "In our tests on 54 crystals with direct gaps over 1.2 eV, it missed the refractive index measured below the gap by 3% on average, while Abbe numbers were about a quarter too high, and absorption near the edge was often only half the measured."}, "notes": ["The onsets share the error of HSE06's gap. In our tests on 150 semiconductors to which it gave 1 to 4 eV, HSE06 missed the measured gap by 0.3 eV on average, and was up to about 1 eV too narrow in ionic ones.", "Coordinates of k are in the reciprocal axes of the conventional cell.", "The remaining notes are on the crystal's structure and ground state.", "The gap in r²SCAN is typically 20 to 30% too narrow, by our tests."], "values": {"refractive_index_at_long_wavelengths": 2.3, "electronic_permittivity": 5.28, "refractive_index_at_589_nm": 2.41, "refractive_index_at_589_nm_by_polarisation": {"along a": 2.43, "along b": 2.42, "along c": 2.38}, "birefringence_at_long_wavelengths": 0.042, "birefringence_at_589_nm": 0.053, "abbe_number": 15, "onset_of_direct_absorption_at_1_per_μm_eV": 3.84, "onset_above_band_gap_eV": 0.12, "onset_of_direct_absorption_at_10_per_μm_eV": 4.09, "direct_absorption_at_589_nm_per_μm": 0, "efficiency_of_an_ideal_solar_cell_0.5_μm_thick_by_direct_absorption_percent": 0.2}, "structure": {"cell": {"a": 7.644, "b": 6.61, "c": 5.173}, "sites": [["Ca", "2a", 0, 0.1512, 0], ["Ca", "4b", 0.2436, 0.3276, 0.5], ["Mo", "2a", 0, 0.8241, 0.4552], ["N", "2a", 0, 0.1041, 0.5291], ["N", "2a", 0, 0.8205, 0.1031], ["N", "4b", 0.2113, 0.6876, 0.5335]], "relaxed_in": "r²SCAN", "starting_structure": "a calculated one from the Open Quantum Materials Database"}, "ground_state": {"method": "r²SCAN", "program": "dft", "energy_above_hull_meV_per_atom": 0, "magnetic_order": "none"}, "notes_on_the_results": {"notes": ["Every transition is moved up by 0.73 eV, which makes the least direct gap 3.73 eV, as in HSE06. That is also its band gap.", "The transition across r²SCAN's least direct gap, at the zone-boundary point k = (0, 0.5, 0), is weak: its Kane energy 2|p|²/m is 0.07 eV, as a mean over polarisations (0.21 along a, 0.00 along b and 0.00 along c). The first transition at that point whose mean Kane energy is 1 eV or more lies 0.68 eV higher.", "Some polarisation reaches 1 per μm at 3.79 eV, and at 4.01 eV all of them do, a spread of 0.22 eV. By axis, it is first reached at 3.79 eV along a, 4.01 eV along b and 3.93 eV along c.", "Up to 11 eV, the mean ε₂, smoothed, has peaks of 9.2 at 5.0 eV and 7.0 at 7.2 eV."]}, "run_times": {"this_property": ["HSE06 single point with band energies (16 atoms, 54 k-points, bands at 6 k-points): 35 s on 16 vCPUs (AMD EPYC).", "r²SCAN single point with independent-particle optics, 2 runs (16 atoms, 72 k-points): 30 s (1 k-point for the optics, 67 empty bands) and 6.0 min (94 empty bands) on 4 vCPUs (AMD EPYC).", "Together these used 35 vCPU-minutes."]}}